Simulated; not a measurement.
{"formula": "KYHP3O10", "space_group": "P-1", "property": "electronic permittivity and Born charges", "method": {"name": "HSE06 perturbation theory, with the ions held, on the structure from r²SCAN", "program": "dft", "known_error": "In our tests of HSE06 on 19 crystals without moments, the electronic permittivity was typically 2% from the measured one, and at worst 35% too low, but no tested crystal was molecular or hydrogen-bonded."}, "notes": ["The indices and the reflectance, at normal incidence, hold well below the gap and above the vibrations, and the polarisability is by Clausius and Mossotti's relation. A single permittivity is a mean over directions, and the single index and the reflectance follow from the mean electronic permittivity. The principal indices are listed lowest first, and the birefringence is their spread.", "Tensors have x along a and y in the plane of a and b, and a Born tensor is that of the atom at its site's listed position, with a row for each direction of the field. An element's sites are numbered in the structure's order.", "The structure's stability wasn't tested in HSE06.", "The remaining notes are on the crystal's structure and ground state.", "The gap in r²SCAN is typically 20 to 30% too narrow, by our tests."], "structure": {"cell": {"a": 6.868, "b": 7.643, "c": 8.529, "alpha": 73.44, "beta": 73.69, "gamma": 82.37}, "sites": [["K", "2i", 0.2047, 0.2155, 0.0402], ["Y", "2i", 0.2244, 0.1279, 0.5112], ["H", "2i", 0.3152, 0.7031, 0.0763], ["P", "2i", 0.1471, 0.536, 0.6357], ["P", "2i", 0.3306, 0.7302, 0.8111], ["P", "2i", 0.3317, 0.8104, 0.3411], ["O", "2i", 0.0441, 0.3462, 0.3405], ["O", "2i", 0.1338, 0.9303, 0.3734], ["O", "2i", 0.1352, 0.334, 0.6718], ["O", "2i", 0.1942, 0.8939, 0.7557], ["O", "2i", 0.2581, 0.6456, 0.0061], ["O", "2i", 0.2825, 0.5609, 0.7514], ["O", "2i", 0.282, 0.6013, 0.4463], ["O", "2i", 0.4175, 0.8066, 0.1606], ["O", "2i", 0.4451, 0.2471, 0.2476], ["O", "2i", 0.469, 0.87, 0.4266]], "relaxed_in": "r²SCAN", "starting_structure": "a calculated one from the Materials Cloud three-dimensional crystals database, as copied in the data set Massive Atomic Diversity"}, "values": {"electronic_permittivity": 2.49, "refractive_index": 1.58, "principal_refractive_indices": [1.562, 1.574, 1.599], "birefringence": 0.037, "reflectance_below_the_gap": 0.05, "electronic_polarisability_Å3_per_formula_unit": 16.3, "electronic_permittivity_tensor": [[2.5, 0.03, 0.03], [0.03, 2.51, 0.03], [0.03, 0.03, 2.46]], "born_charges_e": [{"site": "K", "mean": 1.25, "tensor": [[1.23, -0.03, -0.06], [-0.04, 1.1, -0.02], [-0.09, -0.02, 1.43]]}, {"site": "Y", "mean": 3.8, "tensor": [[4.16, -0.14, 0.04], [-0.17, 4.09, 0.06], [0.01, -0.05, 3.14]]}, {"site": "H", "mean": 0.9, "tensor": [[0.78, 0.43, 0.41], [0.49, 0.78, 0.45], [0.84, 0.81, 1.16]]}, {"site": "P1", "mean": 3.5, "tensor": [[3.56, -0.08, 0.11], [0.54, 3.85, -0.21], [0.25, 0.12, 3.09]]}, {"site": "P2", "mean": 3.51, "tensor": [[3.51, 0.4, 0.26], [0.03, 3.27, 0.03], [0.09, -0.06, 3.76]]}, {"site": "P3", "mean": 3.43, "tensor": [[3.24, 0.25, 0.11], [-0.01, 3.42, 0.33], [-0.15, -0.02, 3.64]]}, {"site": "O1", "mean": -1.56, "tensor": [[-1.93, 0.74, -0.17], [0.47, -1.6, 0.12], [-0.12, 0.04, -1.14]]}, {"site": "O2", "mean": -1.73, "tensor": [[-2.17, 0.25, 0.21], [0.29, -1.84, -0.3], [0.19, -0.2, -1.2]]}, {"site": "O3", "mean": -1.66, "tensor": [[-1.12, -0.13, -0.06], [-0.16, -2.75, -0.2], [-0.05, -0.16, -1.12]]}, {"site": "O4", "mean": -1.6, "tensor": [[-1.42, 0.3, -0.22], [0.45, -1.78, 0.55], [-0.23, 0.51, -1.62]]}, {"site": "O5", "mean": -1.51, "tensor": [[-1.1, -0.22, -0.33], [-0.26, -1.01, -0.22], [-0.37, -0.23, -2.43]]}, {"site": "O6", "mean": -1.74, "tensor": [[-1.86, -0.8, -0.72], [-0.81, -1.95, -0.5], [-0.76, -0.57, -1.42]]}, {"site": "O7", "mean": -1.62, "tensor": [[-1.12, -0.26, 0.47], [-0.3, -1.71, 0.71], [0.44, 0.63, -2.03]]}, {"site": "O8", "mean": -1.6, "tensor": [[-1.21, -0.17, -0.07], [-0.11, -1.3, -0.55], [-0.19, -0.67, -2.3]]}, {"site": "O9", "mean": -1.61, "tensor": [[-2.14, -0.13, 0.54], [-0.15, -1.02, 0.11], [0.47, 0.09, -1.65]]}, {"site": "O10", "mean": -1.75, "tensor": [[-2.4, -0.39, -0.53], [-0.26, -1.55, -0.36], [-0.34, -0.23, -1.3]]}]}, "ground_state": {"method": "r²SCAN", "program": "dft", "energy_above_hull_meV_per_atom": 0, "magnetic_order": "none"}, "run_times": {"this_property": ["HSE06 single point (32 atoms, 8 k-points): 23 s on 16 vCPUs (Intel Xeon).", "HSE06 DFPT permittivity and Born charges with their ground state (32 atoms, 8 k-points, further k-points of its own for the field's response): 89 s on 16 vCPUs (AMD EPYC).", "Together these used 30 vCPU-minutes."]}}